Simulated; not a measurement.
{"formula": "Cu2WO4", "space_group": "P-1", "property": "Seebeck coefficient against doping and temperature", "of": {"carriers": "holes"}, "method": {"name": "Boltzmann equation at a constant relaxation time, on HSE06's bands with spin–orbit coupling, as our own script fitted them to its levels and r²SCAN's", "program": "The DFT code and BoltzTraP2 26.3.1"}, "notes": ["BoltzTraP2 interpolated the bands from 113 k-points that symmetry leaves distinct, and misses further points near the edges by about 2 meV.", "Each mass is that of one parabolic band with as many holes and the same conductivity or Seebeck coefficient.", "The values without an axis are for grains of all orientations side by side. In so low a symmetry the axes are the conductivity's principal ones, which are found anew at each doping and temperature.", "While one sign of carrier conducts, the coefficient depends on how the relaxation time changes with energy, and not on its length. The second set of values has scattering in proportion to the density of states, which in doped crystals missed measurements by more, nearly always falling short, and sometimes had the wrong sign.", "The highest power factor is sought among the dopings of 10¹⁷ to 10²¹ per cm³ that give the coefficient the carriers' own sign, and leave the Fermi level within 0.5 eV of the gap.", "Doping only moves the Fermi level in the static crystal's bands, which is crude at 10²¹ per cm³. Phonon drag and polarons are left out, and whether the crystal can be so doped or so heated isn't calculated.", "The remaining notes are on the crystal's structure and ground state.", "r²SCAN binds monovalent Cu in oxides too weakly against divalent Cu and the metal, by about 0.1 eV for each Cu atom in our test against measurement. So it makes Cu₂O unstable against CuO and Cu, though the real one is stable.", "r²SCAN puts Cu's and Ag's filled d levels too high, so such a compound's gap is typically 0.8 to 1.5 eV too narrow, and can close."], "caution": "Some of these results are doubtful; see the notes after them.", "values": {"net_doping_per_cm3": [1e+18, 1e+19, 1e+20, 1e+21], "seebeck_coefficient_microvolt_per_K": {"300 K": [729, 531, 332, 130], "600 K": [760, 562, 363, 158], "900 K": [788, 590, 391, 191]}, "seebeck_coefficient_with_scattering_by_density_of_states_microvolt_per_K": {"300 K": [686, 488, 292, 114], "600 K": [757, 559, 361, 165], "900 K": [790, 592, 394, 196]}, "seebeck_coefficient_by_axis_microvolt_per_K": {"best conducting": {"300 K": [721, 523, 324, 124], "600 K": [753, 554, 355, 150], "900 K": [776, 578, 379, 178]}, "second": {"300 K": [744, 545, 347, 142], "600 K": [771, 572, 373, 168], "900 K": [799, 600, 402, 202]}, "third": {"300 K": [733, 534, 335, 127], "600 K": [766, 568, 369, 166], "900 K": [804, 606, 408, 211]}}, "conductivity_over_relaxation_time_1e18_per_ohm_m_s": {"300 K": [0.0031, 0.031, 0.31, 2.6], "600 K": [0.0018, 0.018, 0.18, 1.6], "900 K": [0.0013, 0.013, 0.13, 1.2]}, "conductivity_over_relaxation_time_by_axis_1e18_per_ohm_m_s": {"best conducting": {"300 K": [0.0054, 0.054, 0.53, 4.3], "600 K": [0.003, 0.03, 0.3, 2.5], "900 K": [0.0021, 0.021, 0.21, 1.8]}, "second": {"300 K": [0.0026, 0.026, 0.26, 2.3], "600 K": [0.0017, 0.017, 0.16, 1.5], "900 K": [0.0013, 0.013, 0.13, 1.1]}, "third": {"300 K": [0.0014, 0.014, 0.13, 1.1], "600 K": [0.00082, 0.0082, 0.081, 0.7], "900 K": [0.00062, 0.0062, 0.062, 0.56]}}, "fermi_level_below_the_valence_band_top_eV": {"300 K": [-0.17, -0.11, -0.05, 0.02], "600 K": [-0.39, -0.27, -0.15, -0.02], "900 K": [-0.61, -0.44, -0.26, -0.07]}, "conductivity_mass_in_electron_masses": {"300 K": [9.0, 9.0, 9.2, 11], "600 K": [15, 15, 16, 18], "900 K": [21, 21, 22, 24]}, "seebeck_mass_in_electron_masses": {"300 K": [6.2, 6.2, 6.1, 5.0], "600 K": [3.9, 3.9, 3.9, 3.3], "900 K": [3.3, 3.3, 3.2, 2.9]}, "highest_power_factor_over_relaxation_time_1e10_W_per_m_K2_s": {"300 K": 5.2, "600 K": 4.2, "900 K": 4.3}, "doping_at_that_power_factor_per_cm3": {"300 K": 5e+20, "600 K": 6e+20, "900 K": 9e+20}, "seebeck_coefficient_at_that_power_factor_microvolt_per_K": {"300 K": 196, "600 K": 204, "900 K": 197}, "gap_of_these_bands_eV": 2.29}, "structure": {"cell": {"a": 5.861, "b": 7.89, "c": 8.142, "alpha": 110.19, "beta": 95.1, "gamma": 93}, "sites": [["Cu", "1a", 0, 0, 0], ["Cu", "1b", 0, 0, 0.5], ["Cu", "2i", 0.1283, 0.3617, 0.0481], ["Cu", "2i", 0.143, 0.2423, 0.3368], ["Cu", "2i", 0.2193, 0.7041, 0.4013], ["W", "2i", 0.3475, 0.638, 0.7747], ["W", "2i", 0.4913, 0.072, 0.8201], ["O", "2i", 0.1341, 0.6645, 0.6025], ["O", "2i", 0.1389, 0.5415, 0.8754], ["O", "2i", 0.2493, 0.0652, 0.6696], ["O", "2i", 0.2801, 0.8215, 0.2472], ["O", "2i", 0.2921, 0.9226, 0.9488], ["O", "2i", 0.4196, 0.2871, 0.0086], ["O", "2i", 0.4342, 0.1735, 0.2867], ["O", "2i", 0.489, 0.4536, 0.658]], "relaxed_in": "r²SCAN", "starting_structure": "a calculated one from the Materials Project"}, "ground_state": {"method": "r²SCAN", "program": "dft", "energy_above_hull_meV_per_atom": 54, "magnetic_order": "none"}, "notes_on_the_results": {"notes": ["The holes are so heavy that they may hop rather than move in bands, which the calculation assumes.", "The bands are r²SCAN's, corrected by a fit to HSE06's own levels at 37 k-points. Near the edges the fit misses a point that is left out of it by about 5 meV, on average.", "The bands have a gap of 2.29 eV, against a gap of 1.25 eV in r²SCAN with spin–orbit coupling.", "Within 0.3 eV of their top, the valence bands have maxima at the zone-boundary point k = (0, 0.5, 0) (one valley), at the zone-boundary point k = (0, 0.5, 0) (one valley, 0.18 eV lower) and at Γ (one valley, 0.30 eV lower). Here k is in the reciprocal axes of the conventional cell. Valleys with a barrier of under 15 meV between them count as one.", "The remaining notes are on the crystal's structure and ground state.", "Learned potentials relaxed some other structures of this formula and put them higher, and DFT didn't calculate them, so one may still be lower."], "on_the_method": {"known_error": "In our only tests with gaps over 1 eV in r²SCAN, on three oxides and TiCoSb, whose gaps reach 2.2 eV, it fell short of all 14 measured coefficients, typically by a third."}}, "run_times": {"this_property": ["r²SCAN+SOC single point with band energies, 6 runs (28 atoms, 36 k-points): from 48 s (bands at 30 k-points) to 87 s (bands at 31 k-points) on 16 vCPUs (AMD EPYC), summing to 6.9 min.", "Gaussian-process model of a hybrid's correction to the bands, 3 runs: 2 to 3 s each on 4 vCPUs (AMD EPYC), summing to 8 s.", "HSE06+SOC single point with band energies, 5 runs (28 atoms, 12 k-points, bands at 6 k-points, light settings): 2.5 to 4.5 min each on 32 vCPUs (AMD EPYC), summing to 15 min.", "BoltzTraP2, band interpolation and Boltzmann transport (28 atoms, 16 bands, 113 irreducible k-points): 7 s on 4 vCPUs (AMD EPYC).", "BoltzTraP2, band interpolation and search for valleys (28 atoms, 16 bands, 113 irreducible k-points): 4 s on 4 vCPUs (AMD EPYC).", "Together these used 9.9 vCPU-hours."]}}